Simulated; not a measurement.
{"formula": "CuMoO4", "space_group": "P-1", "property": "phonon spectrum", "method": {"name": "harmonic phonons by finite displacements in r²SCAN", "program": "The DFT code for the forces and phonopy 4.13 for the interpolation, with our own scripts for the force constants and sums", "known_error": "In our tests of r²SCAN on magnetic insulators, mostly with a U, the highest optical frequency at Γ, without any longitudinal shift, was typically 1% from the measured one and at worst 35% (17 crystals), and the entropy, which lacks the spins' part, up to 22% too low (4)."}, "notes": ["The force constants are from frozen waves at 8 distinct wavevectors, on a superlattice that is at least 12 Å across.", "The LO–TO splitting is from Born charges and ε∞ found by perturbation theory with PBEsol+U, on the crystal as relaxed in PBEsol+U, with a U of 7 eV on Cu and 4.38 eV on Mo, so the longitudinal modes and the highest frequency are less sure than the rest.", "The optical frequencies at Γ are without the shift of the longitudinal modes.", "The sums over the modes are given whether or not the crystal survives to each temperature, and leave out anharmonicity, thermal expansion and the spins' part.", "An instability between the calculated wavevectors could be missed, as could a weak one to a uniform strain.", "The Debye temperature is that of a Debye spectrum with the same mean frequency, and can lie far from the usual one, which rests on the sound waves.", "The dispersion's lines are in the reciprocal axes of the conventional cell, and run from Γ up to the wave that doubles the primitive cell. A point with * is interpolated, which is least sure for the lowest branches, and can make a real mode imaginary. At ζ = 0 the longitudinal modes have their shift for that direction. Only the lowest and the highest modes are listed, and … stands for the rest.", "Wavevectors q are in the reciprocal axes of the conventional cell.", "The remaining notes are on the crystal's structure and ground state.", "A real form can lie above another if it is made at high pressure or temperature. DFT can also misrank two forms, as r²SCAN puts rutile above anatase, and hcp Co above bcc.", "r²SCAN can choose the wrong magnetic order, or give one to a crystal that really has none."], "caution": "The crystal's structure or ground state is in some doubt; see the notes after the results.", "structure": {"cell": {"a": 6.279, "b": 8.024, "c": 9.734, "alpha": 103.87, "beta": 103.17, "gamma": 94.8}, "sites": [["Cu", "2i", 0.0722, 0.4723, 0.1669], ["Cu", "2i", 0.2171, 0.2353, 0.9349], ["Cu", "2i", 0.4049, 0.8044, 0.4949], ["Mo", "2i", 0.0833, 0.1211, 0.3893], ["Mo", "2i", 0.2859, 0.8773, 0.1493], ["Mo", "2i", 0.4334, 0.4603, 0.7249], ["O", "2i", 0.0044, 0.074, 0.7727], ["O", "2i", 0.0436, 0.2835, 0.3065], ["O", "2i", 0.0611, 0.7042, 0.0219], ["O", "2i", 0.1386, 0.8917, 0.5251], ["O", "2i", 0.1979, 0.4545, 0.7957], ["O", "2i", 0.2933, 0.024, 0.0496], ["O", "2i", 0.2912, 0.657, 0.3018], ["O", "2i", 0.3191, 0.2438, 0.5582], ["O", "2i", 0.3459, 0.412, 0.1147], ["O", "2i", 0.3748, 0.0314, 0.344], ["O", "2i", 0.3955, 0.6025, 0.6195], ["O", "2i", 0.4731, 0.2225, 0.8601]], "relaxed_in": "r²SCAN", "starting_structure": "a measured one from the Crystallography Open Database"}, "values": {"has_imaginary_modes": false, "highest_frequency_cm-1": 1012, "optical_frequencies_at_gamma_cm-1": [63, 79, 84, 88, 91, 92, 102, 104, 108, 109, 112, 115, 115, 116, 122, 125, 126, 130, 133, 142, 145, 149, 151, 161, 167, 169, 170, 173, 178, 187, 197, 208, 209, 218, 225, 230, 233, 237, 246, 249, 256, 262, 270, 278, 286, 293, 293, 301, 306, 307, 311, 313, 318, 322, 323, 329, 330, 334, 338, 341, 341, 348, 352, 353, 358, 366, 389, 395, 397, 399, 410, 427, 429, 434, 441, 459, 465, 467, 472, 483, 485, 566, 569, 640, 644, 681, 686, 703, 716, 740, 750, 757, 759, 826, 837, 838, 846, 850, 861, 951, 953, 956, 960, 967, 972], "highest_longitudinal_frequency_at_gamma_cm-1": 1012, "frequencies_at_zone_boundary_cm-1": {"q = (0, 1/2, 1/2)": [36, 43, 61, 69, 70, 81, 85, 90, 91, 94, 96, 100, 103, 110, 115, 115, 116, 120, 126, 132, 133, 137, 144, 146, 152, 157, 161, 165, 169, 171, 178, 181, 190, 192, 205, 209, 224, 226, 226, 231, 238, 247, 250, 257, 261, 273, 278, 288, 292, 298, 302, 308, 308, 311, 313, 320, 322, 327, 328, 331, 334, 339, 340, 345, 351, 353, 356, 359, 379, 389, 392, 399, 402, 408, 426, 432, 434, 443, 461, 464, 470, 472, 482, 485, 566, 570, 637, 646, 674, 694, 712, 716, 738, 748, 763, 778, 828, 830, 842, 845, 858, 861, 947, 951, 959, 960, 973, 1002], "q = (0, 0, 1/2)": [44, 45, 56, 56, 80, 90, 92, 98, 98, 104, 106, 108, 110, 112, 114, 117, 119, 123, 125, 126, 133, 134, 140, 140, 150, 151, 158, 160, 164, 171, 173, 185, 187, 192, 204, 211, 223, 227, 227, 231, 237, 239, 249, 257, 267, 269, 274, 284, 287, 289, 297, 302, 311, 316, 320, 321, 323, 326, 328, 334, 336, 339, 342, 343, 350, 351, 358, 359, 364, 392, 396, 397, 407, 421, 424, 424, 436, 441, 457, 462, 470, 472, 478, 486, 593, 620, 655, 660, 680, 689, 710, 714, 750, 754, 759, 765, 827, 833, 843, 847, 859, 863, 952, 957, 957, 960, 969, 974], "q = (0, 1/2, 0)": [56, 57, 63, 64, 84, 87, 88, 95, 96, 99, 100, 103, 108, 111, 115, 116, 122, 123, 127, 131, 131, 135, 142, 144, 148, 149, 156, 160, 169, 173, 181, 185, 187, 189, 205, 212, 218, 222, 224, 231, 235, 238, 248, 257, 264, 268, 275, 285, 289, 292, 300, 307, 309, 310, 318, 319, 325, 328, 331, 338, 341, 341, 342, 342, 347, 349, 356, 357, 364, 392, 395, 402, 407, 418, 424, 426, 438, 441, 460, 460, 468, 471, 480, 485, 598, 618, 643, 662, 680, 683, 707, 715, 738, 749, 758, 774, 828, 835, 839, 848, 853, 863, 947, 955, 960, 962, 978, 979], "q = (1/2, 0, 1/2)": [61, 66, 73, 75, 78, 85, 92, 96, 103, 104, 105, 106, 113, 115, 118, 119, 122, 126, 131, 131, 137, 138, 145, 147, 149, 153, 163, 167, 173, 182, 188, 191, 201, 202, 208, 218, 220, 226, 229, 235, 237, 245, 246, 252, 263, 263, 264, 270, 272, 279, 286, 293, 297, 305, 313, 314, 319, 324, 325, 326, 329, 331, 338, 345, 346, 352, 352, 357, 363, 393, 397, 407, 413, 417, 420, 425, 435, 436, 463, 468, 478, 488, 494, 516, 564, 569, 632, 633, 676, 683, 698, 709, 741, 747, 774, 782, 828, 835, 839, 854, 864, 904, 949, 953, 955, 963, 966, 972], "q = (1/2, 0, 0)": [64, 66, 83, 84, 89, 91, 95, 98, 102, 105, 107, 110, 114, 114, 117, 119, 122, 128, 131, 132, 134, 135, 141, 146, 147, 156, 162, 167, 176, 176, 190, 197, 205, 208, 212, 217, 218, 220, 230, 234, 241, 243, 247, 252, 255, 255, 268, 269, 276, 276, 278, 286, 290, 298, 306, 315, 320, 325, 327, 331, 333, 333, 341, 342, 350, 352, 356, 362, 364, 388, 397, 410, 413, 421, 425, 428, 436, 443, 462, 467, 482, 485, 490, 500, 578, 584, 626, 632, 657, 663, 713, 732, 743, 744, 769, 786, 828, 836, 841, 850, 882, 886, 947, 951, 956, 962, 969, 970], "q = (1/2, 1/2, 0)": [69, 71, 72, 77, 80, 83, 96, 97, 99, 100, 103, 105, 113, 117, 120, 123, 126, 128, 128, 131, 136, 140, 141, 142, 149, 154, 159, 166, 182, 188, 190, 192, 196, 198, 208, 216, 219, 227, 229, 238, 239, 243, 250, 250, 259, 260, 265, 268, 273, 281, 289, 293, 298, 302, 311, 316, 319, 322, 327, 328, 330, 334, 336, 340, 341, 342, 362, 363, 366, 394, 396, 406, 411, 416, 422, 427, 436, 438, 462, 467, 480, 484, 505, 506, 566, 568, 631, 632, 676, 684, 700, 701, 740, 742, 767, 790, 827, 833, 848, 861, 869, 876, 949, 950, 955, 962, 971, 980], "q = (1/2, 1/2, 1/2)": [76, 77, 80, 84, 87, 89, 91, 95, 96, 105, 105, 107, 113, 117, 119, 122, 123, 126, 127, 131, 134, 136, 141, 149, 154, 157, 161, 166, 179, 179, 188, 192, 203, 208, 216, 216, 220, 222, 230, 231, 237, 246, 246, 252, 254, 255, 265, 271, 272, 276, 279, 286, 291, 302, 309, 315, 318, 324, 328, 328, 335, 337, 339, 341, 347, 350, 359, 360, 366, 389, 400, 410, 413, 422, 426, 429, 434, 443, 461, 470, 482, 483, 492, 498, 577, 580, 628, 631, 657, 664, 714, 724, 736, 748, 768, 788, 826, 836, 843, 857, 874, 875, 947, 951, 955, 961, 974, 977]}, "dispersion_cm-1": {"(ζ, 0, 0)": {"ζ = 0": [0, 0, 0, 63, 80, 84, 88, 91, 92, 102, 104, 108, 109, 112, 115, 115, 116, "…", 953, 958, 960, 967, 972], "ζ = 1/4*": [29, 46, 72, 80, 83, 85, 91, 97, 101, 104, 106, 108, 110, 113, 114, "…", 952, 957, 961, 968, 972], "ζ = 1/2": [64, 66, 83, 84, 89, 91, 95, 98, 102, 105, 107, 110, 114, 114, 117, "…", 951, 956, 962, 969, 970]}, "(0, ζ, 0)": {"ζ = 0": [0, 0, 0, 63, 79, 84, 88, 91, 92, 102, 104, 108, 109, 112, 115, 116, 116, "…", 956, 957, 960, 972, 988], "ζ = 1/4*": [30, 33, 60, 73, 77, 83, 89, 92, 92, 98, 101, 103, 105, 111, 114, "…", 956, 959, 960, 974, 985], "ζ = 1/2": [56, 57, 63, 64, 84, 87, 88, 95, 96, 99, 100, 103, 108, 111, 115, "…", 955, 960, 962, 978, 979]}, "(0, 0, ζ)": {"ζ = 0": [0, 0, 0, 63, 80, 84, 88, 91, 92, 102, 104, 108, 109, 112, 115, 116, 116, "…", 956, 958, 960, 972, 975], "ζ = 1/4*": [24, 28, 58, 62, 76, 82, 87, 93, 97, 98, 103, 108, 109, 111, 113, "…", 956, 958, 960, 970, 974], "ζ = 1/2": [44, 45, 56, 56, 80, 91, 92, 98, 98, 104, 106, 108, 110, 112, 114, 117, "…", 957, 957, 960, 969, 974]}}, "density_of_states": {"bin_width_cm-1": 100, "percent_of_modes": [9, 23, 17, 18, 11, 2, 4, 6, 5, 6, 0]}, "mean_frequency_cm-1": 372, "mean_frequency_by_element_cm-1": {"Cu": 201, "Mo": 279, "O": 438}, "debye_temperature_of_the_mean_frequency_K": 714, "widest_gap_cm-1": 44, "branch_groups": [{"branches": 78, "range_cm-1": [0, 446], "kinetic_energy_percent": {"O": 58, "Cu": 22, "Mo": 20}}, {"branches": 6, "range_cm-1": [456, 520], "kinetic_energy_percent": {"O": 90}}, {"branches": 12, "range_cm-1": [564, 795], "kinetic_energy_percent": {"O": 91}}, {"branches": 6, "range_cm-1": [826, 917], "kinetic_energy_percent": {"O": 89, "Mo": 11}}, {"branches": 6, "range_cm-1": [946, 1012], "kinetic_energy_percent": {"O": 88, "Mo": 12}}], "zero_point_energy_meV_per_atom": 69.3, "vibrational_free_energy_meV_per_atom": {"50 K": 69, "100 K": 67, "200 K": 57, "298 K": 40, "600 K": -50, "1000 K": -223}, "vibrational_entropy_J_per_K_mol_atoms": {"50 K": 1.5, "100 K": 5.5, "200 K": 13.7, "298 K": 20.6, "600 K": 35.3, "1000 K": 47.3}, "isochoric_heat_capacity_J_per_K_mol_atoms": {"50 K": 3.4, "100 K": 8.6, "200 K": 15.2, "298 K": 18.7, "600 K": 22.8, "1000 K": 24.1}, "isochoric_specific_heat_at_298_K_J_per_g_K": 0.503, "mean_on_site_force_constant_N_per_m": {"Cu": 198, "Mo": 751, "O": 247}, "rms_displacement_along_one_axis_at_298_K_Å": {"Cu": 0.087, "Mo": 0.073, "O": 0.105}, "rms_displacement_along_one_axis_at_0_K_Å": {"Cu": 0.042, "Mo": 0.034, "O": 0.062}, "rms_displacement_by_axis_at_298_K_Å": {"Cu": {"a": 0.069, "b": 0.104, "c": 0.096}, "Mo": {"a": 0.064, "b": 0.081, "c": 0.077}, "O": {"a": 0.096, "b": 0.113, "c": 0.109}}}, "ground_state": {"method": "r²SCAN", "program": "dft", "energy_above_hull_meV_per_atom": 16, "magnetic_order": "antiferromagnetic", "kind_of_order_is_decided_in_this_method": false}, "notes_on_the_results": {"notes": ["The zone's boundary is listed only where a wave doubles the cell. The softest mode there has 44% of its kinetic energy on Mo, 28% on Cu and 28% on O.", "The forces are those of its calculated antiferromagnetic order at 0 K.", "The remaining notes are on the crystal's structure and ground state.", "The crystal lies 16 meV per atom above another structure of this formula, a measured one (COD 1535336) in space group P-1 too but with its atoms arranged differently.", "The magnetic order is undecided, since the lowest states are too close to rank with confidence.", "The gap depends on the order: in r²SCAN and on the same k-points, another state, with a net moment of 0.3 μB per formula unit, has a gap that is 0.06 eV narrower.", "Without a U, the gap in r²SCAN of a compound with moments on an open d shell can be several times too narrow."]}, "run_times": {"this_property": ["r²SCAN single point, 487 runs (spin-polarised): from 60 s (36 atoms, 96 k-points) to 5.0 min (72 atoms, 48 k-points) on 16 vCPUs (AMD EPYC), summing to 25 h.", "PBEsol+U single point, 3 runs (36 atoms, spin-polarised): from 23 s (24 k-points) to 89 s (96 k-points) on 16 vCPUs (AMD EPYC), summing to 2.3 min.", "PBEsol+U search for the lowest filling of the orbitals (36 atoms, 6 k-points, spin-polarised, light settings): 87 s on 4 vCPUs (AMD EPYC).", "PBEsol+U relaxation (36 atoms, 24 k-points, spin-polarised, 7 steps): 61 s on 16 vCPUs (AMD EPYC).", "PBEsol+U single point with band energies, 2 runs (36 atoms, 96 k-points, spin-polarised): 1.9 min (bands at 51 k-points) and 2.7 min (bands at 116 k-points) on 16 vCPUs (AMD EPYC).", "PBEsol+U DFPT permittivity and Born charges with their ground state (36 atoms, 45 k-points, further k-points of its own for the field's response, spin-polarised): 7.1 min on 16 vCPUs (AMD EPYC).", "phonopy, phonon spectrum and thermal properties from given force constants (36 atoms): 18 s on 4 vCPUs (AMD EPYC).", "phonopy, phonon density of states from given force constants (36 atoms): 7 s on 4 vCPUs (AMD EPYC).", "phonopy, phonon dispersion from given force constants (36 atoms): 2 s on 4 vCPUs (AMD EPYC).", "Together these used 399 vCPU-hours."]}}